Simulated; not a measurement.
{"formula": "Ra2NiTaO6", "space_group": "Fm-3m", "property": "band gap", "method": {"name": "HSE06, without phonons or spin–orbit coupling", "program": "dft", "known_error": "In our tests HSE06 and r²SCAN disagreed on which magnets are half-metals, as on Co₂MnSi and Co₂FeSi, and we have no test of one spin's gap against measurement."}, "notes": ["HSE06 exaggerates a metal's splitting of the spins, and can make a half-metal of one that really has no such gap, or no moments.", "The calculation keeps the crystal's symmetry, so it could miss a gap that needs orbitals or charges to order, or atoms to pair.", "The remaining notes are on the crystal's structure and ground state.", "Nearly all the compounds of Ra from which the hull is built are copies of like elements' compounds, so a missing competing phase is likelier than usual.", "r²SCAN+U can choose the wrong magnetic order, or give one to a crystal that really has none."], "caution": "The crystal's structure or ground state is in some doubt; see the notes after the results.", "values": {"band_gap_eV": 0.0, "gap_of_one_spin_eV": 4.47, "sizes_of_the_largest_moments_within_atomic_spheres_μB": {"Ni": 1.52, "O": 0.1}}, "structure": {"cell": {"a": 8.214}, "sites": [["Ra", "8c", 0.25, 0.25, 0.25], ["Ni", "4a", 0, 0, 0], ["Ta", "4b", 0.5, 0.5, 0.5], ["O", "24e", 0.2564, 0, 0]], "relaxed_in": "r²SCAN+U (U = 2.4 eV on Ni)", "starting_structure": "a guess, made by putting other elements into a known structure and scaling its cell"}, "ground_state": {"method": "r²SCAN+U", "program": "dft", "energy_above_hull_meV_per_atom": 90, "band_gap_eV": 0.0, "band_gap_with_spin_orbit_eV": 0.0, "magnetic_order": "ferromagnetic"}, "notes_on_the_results": {"notes": ["It is a half-metal in HSE06: the minority spin has a gap of 4.47 eV, with the Fermi level about 0.5 eV above the gap's lower edge.", "In r²SCAN+U it is a half-metal too.", "The remaining notes are on the crystal's structure and ground state.", "The crystal comes out as a metal with its U, which suits insulators: a U favours moments, and an order of charges or orbitals that would open a gap can be missed."]}, "run_times": {"this_property": ["HSE06 single point with band energies, 2 runs (10 atoms, 5×5×5 k-mesh, bands at 7 k-points, spin-polarised): 37 to 41 s each on 32 vCPUs (Intel Xeon).", "PBEsol+U single point, 2 runs (10 atoms, 16 k-points, spin-polarised): 5 to 7 s each on 4 vCPUs (Intel Xeon).", "PBEsol+U search for the lowest filling of the orbitals (10 atoms, 16 k-points, spin-polarised, light settings): 15 s on 4 vCPUs (Intel Xeon).", "Together these used 43 vCPU-minutes."]}}